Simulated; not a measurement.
{"formula": "BaYAgTe3", "space_group": "C2/m", "property": "refractive index and optical absorption", "method": {"name": "r²SCAN+rVV10 by independent particles, moved to HSE06's gap, without excitons, local fields, phonons or spin–orbit coupling", "program": "dft", "known_error": "In our tests on 54 crystals with direct gaps over 1.2 eV, it missed the refractive index measured below the gap by 3% on average, while Abbe numbers were about a quarter too high, and absorption near the edge was often only half the measured."}, "notes": ["If p, d or f levels of Te form a band edge, spin–orbit coupling mixes them, which can brighten a weak or forbidden transition, though not one that parity forbids, and can shrink the spread between polarisations.", "The onsets share the error of HSE06's gap. In our tests on 80 compounds of Cu or Ag, HSE06 missed the measured gap by 0.35 eV on average, and was usually too narrow.", "Coordinates of k are in the reciprocal axes of the conventional cell.", "The remaining notes are on the crystal's structure and ground state.", "r²SCAN+rVV10 puts Cu's and Ag's filled d levels too high, so such a compound's gap is typically 0.6 to 1.1 eV too narrow, and can close.", "With spin–orbit coupling a gap in r²SCAN+rVV10 is usually too narrow, so it needn't be nearer the real one than the gap without."], "caution": "Some of these results are doubtful; see the notes after them.", "values": {"refractive_index_at_long_wavelengths": 2.8, "electronic_permittivity": 7.86, "refractive_index_at_589_nm": 3.24, "refractive_index_at_589_nm_by_polarisation": {"at 4° from a": 3.19, "nearly perpendicular to the ab plane": 3.26, "along b": 3.28}, "birefringence_at_long_wavelengths": 0.059, "birefringence_at_589_nm": 0.086, "abbe_number": null, "onset_of_direct_absorption_at_1_per_μm_eV": 1.81, "onset_above_band_gap_eV": 0.63, "onset_of_direct_absorption_at_10_per_μm_eV": 2.66, "direct_absorption_at_589_nm_per_μm": 2.3, "efficiency_of_an_ideal_solar_cell_0.5_μm_thick_by_direct_absorption_percent": 17.9}, "structure": {"cell": {"a": 19.639, "b": 4.495, "c": 9.205, "beta": 102.44}, "sites": [["Ag", "4i", 0.0333, 0, 0.7091], ["Ba", "4i", 0.3682, 0, 0.9298], ["Y", "4i", 0.3359, 0, 0.416], ["Te", "2a", 0, 0, 0], ["Te", "2d", 0, 0.5, 0.5], ["Te", "4i", 0.1736, 0, 0.3632], ["Te", "4i", 0.1809, 0, 0.8175]], "relaxed_in": "r²SCAN+rVV10", "starting_structure": "a calculated one from the Open Quantum Materials Database"}, "ground_state": {"method": "r²SCAN+rVV10", "program": "dft", "energy_above_hull_meV_per_atom": 62, "magnetic_order": "none"}, "notes_on_the_results": {"notes": ["Every transition is moved up by 0.39 eV, which makes the least direct gap 1.32 eV, as in HSE06. The band gap in HSE06 is 1.18 eV, and without phonons nothing is absorbed between the two.", "The transition across r²SCAN+rVV10's least direct gap, at the zone-boundary point k = (1, 0, 0), is weak: its Kane energy 2|p|²/m is 0.02 eV, as a mean over polarisations. The first transition at that point whose mean Kane energy is 1 eV or more lies 1.00 eV higher.", "Direct absorption that is under 1 per μm, but can still matter in a thick piece, begins at the least direct gap of 1.32 eV.", "Some polarisation reaches 1 per μm at 1.52 eV, and at 2.21 eV all of them do, a spread of 0.69 eV. The first polarisation lies along b and the last at 35° from c, 90° apart.", "Up to 8 eV, the mean ε₂, smoothed by 0.1 eV, has peaks of 11 at 3.3 eV and 9.3 at 4.4 eV.", "Light of 589 nm lies above the direct gap, so the index there is the real part of a complex one, which we haven't tested and which can change fast with the wavelength. The mean index rises by 0.4467 from 656 to 486 nm, for an Abbe number of 5.0, which doesn't count, since the crystal absorbs at or near those wavelengths.", "Sunlight (AM1.5G) offers 40.9 mA/cm² above the band gap of 1.18 eV, of which a film 500 nm thick on a mirror, with no reflection at its front, absorbs 22.3 by direct transitions. With only the radiative loss of a perfect absorber with that gap, a film's efficiency would be 17.9%.", "Spin–orbit coupling, which is left out, narrows the least direct gap by 0.07 eV, and may move the onsets by as much.", "The remaining notes are on the crystal's structure and ground state.", "The crystal lies 62 meV per atom above another structure of this formula, a measured one (COD 1509226) in space group Cmcm."]}, "run_times": {"this_property": ["HSE06 single point with band energies (12 atoms, 36 k-points, bands at 2 k-points): 49 s on 16 vCPUs (Intel Xeon).", "HSE06 single point (12 atoms, 36 k-points): 32 s on 16 vCPUs (Intel Xeon).", "r²SCAN+rVV10 single point with independent-particle optics (12 atoms, 96 k-points, 177 bands, k·p interpolation between the k-points): 84 s on 16 vCPUs (Intel Xeon).", "r²SCAN+rVV10 single point with independent-particle optics (12 atoms, 96 k-points, 1 k-point for the optics, 40 empty bands): 17 s on 16 vCPUs (AMD EPYC).", "Together these used 49 vCPU-minutes."]}}